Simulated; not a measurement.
{"series": "Ions by the loss of I from RuOₙI2, in the gas", "what_changes": "the number of O ligands, n", "about": "These values are gathered from the members' own records, and the series may have further members that aren't given here. A pair of members is compared in the methods that have both. The methods disagree on it if two put it in opposite orders, each by more than any stated margin, and it's otherwise too close to tell if one is within that margin. Signs are counted likewise. A percentage is null where the mean size is within the margin. Agreement between methods doesn't show that they're right.", "quantities": [{"quantity": "the threshold at 0 K of dissociative attachment, with the electron on what is lost, in eV", "methods_and_checks": ["A threshold is the least energy that an electron has to bring for the parts at rest, with no barrier or resonance calculated, and a negative one means that the step gives out energy. Single points in PySCF, in a triple-zeta basis with diffuse functions (quadruple zeta for CCSD(T)), on ωB97X-D3(BJ) structures, with a shared spin–orbit shift and, unless the value is vertical, zero-point energy. A member may never have been made. Each ion has the lowest form that any start reached. Other isomers weren't searched for, and may lie lower. Thresholds of attachment aren't checked against measurements."], "members": [{"member": "e⁻ + RuI2 → RuI + I⁻", "ωB97M-V": -0.46, "PBE0-D3(BJ)": -0.13, "r²SCAN-D4": -0.02, "B2GP-PLYP-D3(BJ)": -0.19, "CCSD(T)": -0.2}, {"member": "e⁻ + RuOI2 → RuOI + I⁻", "note": "The methods disagree on the spin of RuOI2: the triplet is lower in r²SCAN-D4, by up to 0.02 eV. The relaxed RuOI2 is taken as the singlet in every method. The doublet of RuOI lies too close to its quartet to be sure of its spin.", "ωB97M-V": -0.68, "PBE0-D3(BJ)": -0.55, "r²SCAN-D4": -0.46, "B2GP-PLYP-D3(BJ)": -0.08, "CCSD(T)": -0.33}, {"member": "e⁻ + RuO2I2 → RuO2I + I⁻", "ωB97M-V": -1.51, "PBE0-D3(BJ)": -1.34, "r²SCAN-D4": -1.3, "B2GP-PLYP-D3(BJ)": -1.03, "CCSD(T)": -1.37}], "agreement": {"margin": 0.05, "all methods": {"on_each_member's_sign": {"agree": 2, "disagree": 0, "too_close_to_tell": 1}, "on_each_pair's_order": {"agree": 2, "disagree": 1}}, "PBE0-D3(BJ) against ωB97M-V": {"on_each_member's_sign": {"agree": 3, "disagree": 0}, "on_each_pair's_order": {"agree": 3, "disagree": 0}, "mean_difference": 0.21, "mean_absolute_difference_as_percent_of_the_mean_size": 23.8, "mean_absolute_difference_in_changes_between_members_as_percent_of_their_mean_size": 19.0}, "r²SCAN-D4 against ωB97M-V": {"on_each_member's_sign": {"agree": 2, "disagree": 0, "too_close_to_tell": 1}, "on_each_pair's_order": {"agree": 3, "disagree": 0}, "mean_difference": 0.29, "mean_absolute_difference_as_percent_of_the_mean_size": 32.8, "mean_absolute_difference_in_changes_between_members_as_percent_of_their_mean_size": 21.9}, "B2GP-PLYP-D3(BJ) against ωB97M-V": {"on_each_member's_sign": {"agree": 3, "disagree": 0}, "on_each_pair's_order": {"agree": 2, "disagree": 1}, "mean_difference": 0.45, "mean_absolute_difference_as_percent_of_the_mean_size": 50.9, "mean_absolute_difference_in_changes_between_members_as_percent_of_their_mean_size": 31.4}, "CCSD(T) against ωB97M-V": {"on_each_member's_sign": {"agree": 3, "disagree": 0}, "on_each_pair's_order": {"agree": 3, "disagree": 0}, "mean_difference": 0.25, "mean_absolute_difference_as_percent_of_the_mean_size": 28.3, "mean_absolute_difference_in_changes_between_members_as_percent_of_their_mean_size": 20.0}}}, {"quantity": "the threshold at 0 K of dissociative ionisation, in eV", "methods_and_checks": ["A threshold is the least energy that an electron has to bring for the parts at rest, with no barrier or resonance calculated, and a negative one means that the step gives out energy. Single points in PySCF, in a triple-zeta basis with diffuse functions (quadruple zeta for CCSD(T)), on ωB97X-D3(BJ) structures, with a shared spin–orbit shift and, unless the value is vertical, zero-point energy. A member may never have been made. Each ion has the lowest form that any start reached. Other isomers weren't searched for, and may lie lower. The check that follows covers only the members that are marked as within it. On 16 measured thresholds of dissociative ionisation (of halomethanes, three hydrides and three carbonyls), ωB97M-V is off by a mean of 0.25 eV (2.1%), which passes the limit of 3% that was set beforehand, as do its trends."], "members": [{"member": "e⁻ + RuI2 → RuI⁺ + I + 2 e⁻", "note": "The spin–orbit shift, which is only rough for a transition metal's ions, is 0.30 eV for this value.", "ωB97M-V": 10.45, "PBE0-D3(BJ)": 10.58, "r²SCAN-D4": 10.65, "B2GP-PLYP-D3(BJ)": 10.51, "CCSD(T)": 10.51}, {"member": "e⁻ + RuOI2 → RuOI⁺ + I + 2 e⁻", "note": "The methods disagree on the spin of RuOI2: the triplet is lower in r²SCAN-D4, by up to 0.02 eV. The relaxed RuOI2 is taken as the singlet in every method. The methods disagree on the spin of RuOI⁺: the quintet is lower in r²SCAN-D4, by up to 0.09 eV. The relaxed RuOI⁺ is taken as the singlet in every method. Its own record has more doubts.", "ωB97M-V": 11.17, "PBE0-D3(BJ)": 11.37, "r²SCAN-D4": 11.45, "B2GP-PLYP-D3(BJ)": 11.61, "CCSD(T)": 11.36}, {"member": "e⁻ + RuO2I2 → RuO2I⁺ + I + 2 e⁻", "note": "The spin–orbit shift, which is only rough for a transition metal's ions, is 0.34 eV for this value. The singlet of RuO2I⁺ lies too close to its triplet to be sure of its spin.", "ωB97M-V": 11.25, "PBE0-D3(BJ)": 11.34, "r²SCAN-D4": 11.26, "B2GP-PLYP-D3(BJ)": 11.61, "CCSD(T)": 11.3}], "agreement": {"margin": 0.05, "all methods": {"on_each_member's_sign": {"agree": 3, "disagree": 0}, "on_each_pair's_order": {"agree": 2, "disagree": 1}}, "PBE0-D3(BJ) against ωB97M-V": {"on_each_member's_sign": {"agree": 3, "disagree": 0}, "on_each_pair's_order": {"agree": 2, "disagree": 0, "too_close_to_tell": 1}, "mean_difference": 0.14, "mean_absolute_difference_as_percent_of_the_mean_size": 1.3, "mean_absolute_difference_in_changes_between_members_as_percent_of_their_mean_size": 13.7}, "r²SCAN-D4 against ωB97M-V": {"on_each_member's_sign": {"agree": 3, "disagree": 0}, "on_each_pair's_order": {"agree": 2, "disagree": 1}, "mean_difference": 0.163, "mean_absolute_difference_as_percent_of_the_mean_size": 1.5, "mean_absolute_difference_in_changes_between_members_as_percent_of_their_mean_size": 33.7}, "B2GP-PLYP-D3(BJ) against ωB97M-V": {"on_each_member's_sign": {"agree": 3, "disagree": 0}, "on_each_pair's_order": {"agree": 2, "disagree": 0, "too_close_to_tell": 1}, "mean_difference": 0.287, "mean_absolute_difference_as_percent_of_the_mean_size": 2.6, "mean_absolute_difference_in_changes_between_members_as_percent_of_their_mean_size": 47.5}, "CCSD(T) against ωB97M-V": {"on_each_member's_sign": {"agree": 3, "disagree": 0}, "on_each_pair's_order": {"agree": 2, "disagree": 1}, "mean_difference": 0.1, "mean_absolute_difference_as_percent_of_the_mean_size": 0.9, "mean_absolute_difference_in_changes_between_members_as_percent_of_their_mean_size": 17.5}}}, {"quantity": "the threshold at 0 K of dissociative attachment, with the electron on what remains, in eV", "methods_and_checks": ["A threshold is the least energy that an electron has to bring for the parts at rest, with no barrier or resonance calculated, and a negative one means that the step gives out energy. Single points in PySCF, in a triple-zeta basis with diffuse functions (quadruple zeta for CCSD(T)), on ωB97X-D3(BJ) structures, with a shared spin–orbit shift and, unless the value is vertical, zero-point energy. A member may never have been made. Each ion has the lowest form that any start reached. Other isomers weren't searched for, and may lie lower. Thresholds of attachment aren't checked against measurements."], "members": [{"member": "e⁻ + RuI2 → RuI⁻ + I", "ωB97M-V": 1.01, "PBE0-D3(BJ)": 1.28, "r²SCAN-D4": 1.33, "B2GP-PLYP-D3(BJ)": 1.17, "CCSD(T)": 1.07}, {"member": "e⁻ + RuOI2 → RuOI⁻ + I", "note": "The methods disagree on the spin of RuOI2: the triplet is lower in r²SCAN-D4, by up to 0.02 eV. The relaxed RuOI2 is taken as the singlet in every method. ωB97M-V is 0.42 eV from CCSD(T) for this value, so the main value is unsure. Its own record has more doubts.", "ωB97M-V": -0.41, "PBE0-D3(BJ)": -0.13, "r²SCAN-D4": 0.1, "B2GP-PLYP-D3(BJ)": 0.38, "CCSD(T)": 0.01}, {"member": "e⁻ + RuO2I2 → RuO2I⁻ + I", "note": "ωB97M-V is 0.36 eV from CCSD(T) for this value, so the main value is unsure.", "ωB97M-V": -2.2, "PBE0-D3(BJ)": -1.71, "r²SCAN-D4": -1.37, "B2GP-PLYP-D3(BJ)": -1.3, "CCSD(T)": -1.83}], "agreement": {"margin": 0.05, "all methods": {"on_each_member's_sign": {"agree": 2, "disagree": 1}, "on_each_pair's_order": {"agree": 3, "disagree": 0}}, "PBE0-D3(BJ) against ωB97M-V": {"on_each_member's_sign": {"agree": 3, "disagree": 0}, "on_each_pair's_order": {"agree": 3, "disagree": 0}, "mean_difference": 0.347, "mean_absolute_difference_as_percent_of_the_mean_size": 28.7, "mean_absolute_difference_in_changes_between_members_as_percent_of_their_mean_size": 6.9}, "r²SCAN-D4 against ωB97M-V": {"on_each_member's_sign": {"agree": 2, "disagree": 1}, "on_each_pair's_order": {"agree": 3, "disagree": 0}, "mean_difference": 0.553, "mean_absolute_difference_as_percent_of_the_mean_size": 45.9, "mean_absolute_difference_in_changes_between_members_as_percent_of_their_mean_size": 15.9}, "B2GP-PLYP-D3(BJ) against ωB97M-V": {"on_each_member's_sign": {"agree": 2, "disagree": 1}, "on_each_pair's_order": {"agree": 3, "disagree": 0}, "mean_difference": 0.617, "mean_absolute_difference_as_percent_of_the_mean_size": 51.1, "mean_absolute_difference_in_changes_between_members_as_percent_of_their_mean_size": 23.1}, "CCSD(T) against ωB97M-V": {"on_each_member's_sign": {"agree": 2, "disagree": 0, "too_close_to_tell": 1}, "on_each_pair's_order": {"agree": 3, "disagree": 0}, "mean_difference": 0.283, "mean_absolute_difference_as_percent_of_the_mean_size": 23.5, "mean_absolute_difference_in_changes_between_members_as_percent_of_their_mean_size": 11.2}}}]}